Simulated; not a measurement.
{"formula": "Rh3Te2", "space_group": "P2_1/m", "property": "relaxed structure and formation energy", "method": {"name": "r²SCAN", "program": "our DFT code", "known_error": "On compounds other than oxides and halides in our tests, it missed measured formation enthalpies by 0.06 eV per atom and volumes by 1.6% on average. Its competing phases and elements may have used any of our builds. Put on one zero, their energies agreed within 0.13 meV per atom in nine of ten, but about one magnetic run in fifty ended in another state."}, "notes": ["A learned potential took the relaxation's first steps, and DFT finished it. No distortion of lower symmetry was looked for, except any that an order of spins or orbitals brings, so the crystal may be unstable against one.", "The values with spin–orbit coupling rest on a further run, with no atom moved. All the others leave it out. In our tests on six compounds, our DFT code and VASP differed by 0.01 eV per atom on average in the coupling's effect on the formation energy.", "The hull is built from a list of measured and predicted phases of these elements, in the same method. Most of those were relaxed by a learned potential and then loosely by DFT, which in a few left the potential's cell as it was.", "In our tests the cohesive energies of 22 transition metals missed by 0.4 eV per atom on average, and a compound carries its elements' errors in proportion.", "The states at the Fermi level are averaged over about 0.1 eV.", "A label such as Rh1 counts that element's sites, in the structure's order.", "The formation energy is relative to fcc Rh and trigonal Te."], "structure": {"cell": {"a": 6.401, "b": 3.951, "c": 7.974, "beta": 95.45}, "sites": [["Rh", "2e", 0.0026, 0.25, 0.1264], ["Rh", "2e", 0.345, 0.25, 0.9005], ["Rh", "2e", 0.9959, 0.25, 0.627], ["Te", "2e", 0.7322, 0.25, 0.8602], ["Te", "2e", 0.7341, 0.25, 0.3561]], "relaxed_in": "r²SCAN", "before_relaxation": {"source": "a calculated one from the Alexandria database", "space_group": "P2_1/m", "cell": {"a": 6.442, "b": 3.99, "c": 8.031, "beta": 95.73}, "sites": [["Rh", "2e", 0.0026, 0.25, 0.1264], ["Rh", "2e", 0.3446, 0.25, 0.9013], ["Rh", "2e", 0.9961, 0.25, 0.6262], ["Te", "2e", 0.7317, 0.25, 0.8586], ["Te", "2e", 0.7334, 0.25, 0.3539]]}}, "values": {"formation_energy_eV_per_atom": -0.308, "energy_above_hull_meV_per_atom": 9, "cohesive_energy_eV_per_atom": 4.48, "band_gap_eV": 0.0, "states_at_fermi_level_per_eV_per_atom": 0.39, "unenhanced_sommerfeld_coefficient_mJ_per_K2_per_mol_of_atoms": 0.91, "density_g_per_cm3": 9.33, "volume_Å3_per_atom": 20.08, "magnetic_order": "none", "formation_energy_with_spin_orbit_eV_per_atom": -0.294, "band_gap_with_spin_orbit_eV": 0.0, "states_at_fermi_level_with_spin_orbit_per_eV_per_atom": 0.4, "dimensions_of_bonding": 3, "is_polar": false, "nearest_neighbours_Å": {"Rh–Te": 2.53}, "neighbours": {"Rh1": "4 Te (2 at 2.60, 1 at 2.61 and 1 at 2.63 Å) and 7 Rh (2 at 2.79, 2 at 2.82 and 3 at 2.97 Å) [RhTe₄ tetrahedron, angles 98 to 116°]", "Rh2": "5 Te (1 at 2.53, 2 at 2.82 and 2 at 2.85 Å) and 6 Rh (4 at 2.97 and 2 at 3.12 Å)", "Rh3": "4 Te (1 at 2.61, 2 at 2.62 and 1 at 2.63 Å) and 5 Rh (2 at 2.79, 2 at 2.83 and 1 at 2.97 Å) [RhTe₄ tetrahedron, angles 98 to 115°]", "Te1": "7 Rh at 2.53 to 2.82 Å", "Te2": "6 Rh at 2.61 to 2.85 Å"}, "lowest_mixture_of_other_formulas": [{"formula": "RhTe", "space_group": "P2_1/c", "share_of_atoms": 0.8, "formation_energy_eV_per_atom": -0.397, "structure_is_by_analogy": true}, {"formula": "Rh", "share_of_atoms": 0.2}], "energy_above_that_mixture_meV_per_atom": 9}, "measured": ["Measured on Te2Rh3 (Cmcm): volume 17.70 Å³/atom (diffraction)."], "notes_on_the_results": {"notes": ["Through its 4 Te, Rh1 shares edges with 7 Rh, and corners with 9 Rh (Rh–Te–Rh 99 to 131°). Through its 5 Te, Rh2 shares edges with 8 Rh, and corners with 12 Rh (Rh–Te–Rh 119 to 142°). Through its 4 Te, Rh3 shares edges with 5 Rh, and corners with 11 Rh (Rh–Te–Rh 98 to 142°).", "Another structure of this formula, a measured one (COD 2310516) in space group Cmcm, lies 27 meV per atom above the crystal.", "The relaxed crystal is itself among the listed phases, one from Alexandria.", "No lower state came from starting with parallel spins."]}, "run_times": {"relaxation_and_ground_state": ["The learned potential PET-MAD, first guess at the structure, which DFT may not use (10 atoms): 11 s on 4 vCPUs (AMD EPYC).", "Our DFT code, r²SCAN single point, 2 runs (10 atoms): 9 s (180 k-points, light settings) and 22 s (48 k-points, spin-polarised) on 4 vCPUs (AMD EPYC).", "Our DFT code, r²SCAN single point, 3 runs (10 atoms): from 8 s (448 k-points) to 10 s (180 k-points, spin-polarised, light settings) on 16 vCPUs (AMD EPYC), summing to 26 s.", "Our DFT code, r²SCAN relaxation, 2 runs (10 atoms): 18 s (200 k-points, 6 steps) and 24 s (448 k-points, 5 steps) on 16 vCPUs (AMD EPYC).", "Our DFT code, r²SCAN single point with band energies (10 atoms, 210 k-points, bands at 310 k-points): 15 s on 16 vCPUs (AMD EPYC).", "Our DFT code, r²SCAN single point with density of states (10 atoms, 96 k-points, 768-point k-mesh for the density of states): 13 s on 16 vCPUs (AMD EPYC).", "Our DFT code, r²SCAN+SOC single point with density of states (10 atoms, 96 k-points, 768-point k-mesh for the density of states): 35 s on 16 vCPUs (AMD EPYC).", "Together these used 38 vCPU-minutes."]}}